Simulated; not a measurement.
{"formula": "Sr2Si", "space_group": "Pnma", "property": "surface energy and band edges", "of": {"face": "(1 0 1)", "termination": "SrSi, with Sr at 0.24 Å beneath it as cut"}, "method": {"name": "r²SCAN on a slab, with HSE06 for the band edges that are marked so", "program": "dft", "known_error": "In our tests on ten faces, ionisation energies were on average 0.4 eV off in HSE06 and 0.8 in r²SCAN, and up to 1.1 and 1.7 too low (MgO), and seven faces' affinities 0.3 and 0.4 eV off on average, and up to 0.9 and 1.2; the surface energy is untested."}, "notes": ["The band edges are the crystal's own, and leave out the face's states in the gap.", "The cut breaks 12.4 Sr–Si (3.18 to 3.46 Å) and 9.3 Sr–Sr (3.83 to 3.85 Å) bonds per nm², for the two new faces together.", "The Sr–Sr pairs were taken for bonds by their distances alone. Here those atoms are at most weakly bonded to each other, so those pairs are better read as contacts.", "The slab is bare and stoichiometric. A learned potential (PET-OMat) chose its cut and starting positions, from which r²SCAN relaxed it, with its middle held. A reconstruction may have been missed."], "values": {"surface_energy_J_per_m2": 0.75, "ionisation_energy_eV": 2.91, "electron_affinity_eV": 2.29, "ionisation_energy_hse06_eV": 3.02, "electron_affinity_hse06_eV": 2.2, "gap_at_face_eV": 0.23, "filled_surface_states_above_valence_top_eV": 0.22, "empty_surface_states_below_conduction_bottom_eV": 0.17, "tensile_surface_stress_averaged_over_directions_N_per_m": 0.1, "outer_atoms_move_out_from_slab_middle_A": {"Sr": 0.23, "Si": -0.31}}, "structure": {"cell": {"a": 8.132, "b": 5.142, "c": 9.58}, "sites": [["Sr", "4c", 0.0187, 0.25, 0.1739], ["Sr", "4c", 0.1506, 0.25, 0.5785], ["Si", "4c", 0.2532, 0.25, 0.8985]], "relaxed_in": "r²SCAN", "starting_structure": "a measured one from the Crystallography Open Database", "slab": {"atoms": 36, "thickness_A": 18.6, "surface_cell": {"a": 5.14, "b": 12.57, "gamma": 90.0}}}, "ground_state": {"method": "r²SCAN", "program": "dft", "energy_above_hull_meV_per_atom": 0, "magnetic_order": "none"}, "notes_on_the_results": {"notes": ["Another cut of this face gives 0.74 J/m², as the mean of its two sides.", "The remaining notes are on the crystal's structure and ground state.", "At its size, the gap in r²SCAN is typically 20 to 40% too narrow, by our tests, and can be under half the real one."]}, "run_times": {"this_property": ["The learned potential PET-OMat, first guess at the structure, which DFT may not use (12 atoms): 11 s on 4 vCPUs (Intel Xeon).", "The learned potential PET-OMat, screening and relaxations of candidate slabs, 3 runs (at most 128 atoms): from 50 s (1 face) to 5.3 min (13 faces) on 16 vCPUs, summing to 7.0 min.", "r²SCAN relaxation in a fixed cell, 2 runs (24 atoms, 15 k-points, cell with vacuum): 29 s (6 steps) and 73 s (5 steps) on 4 vCPUs.", "r²SCAN relaxation in a fixed cell, 9 runs (cell with vacuum): from 21 s (24 atoms, 15 k-points, 6 steps) to 82 s (36 atoms, 24 k-points, 5 steps) on 16 vCPUs (AMD EPYC), summing to 6.2 min.", "r²SCAN single point, 9 runs: from 12 s (12 atoms, 90 k-points) to 56 s (24 atoms, 8 k-points, cell with vacuum) on 4 vCPUs, summing to 4.6 min.", "r²SCAN single point, 12 runs: from 15 s (24 atoms, 18 k-points, cell with vacuum) to 1.8 min (36 atoms, 55 k-points, cell with vacuum) on 16 vCPUs, summing to 8.1 min.", "r²SCAN single point with band energies, 4 runs (36 atoms, cell with vacuum): from 42 s (18 k-points, bands at 18 k-points) to 1.7 min (24 k-points, bands at 22 k-points) on 16 vCPUs (AMD EPYC), summing to 4.2 min.", "r²SCAN single point with band energies (12 atoms, 54 k-points, bands at 1 k-point): 10 s on 4 vCPUs (AMD EPYC).", "HSE06 single point with band energies (12 atoms, 54 k-points, bands at 3 k-points): 28 s on 32 vCPUs (AMD EPYC).", "HSE06 single point, 5 runs (24 atoms, 8 k-points, cell with vacuum): 5.2 to 8.4 min each on 16 vCPUs (AMD EPYC), summing to 35 min.", "Together these used 17 vCPU-hours.", "These runs were for 5 cuts of its faces together."]}}